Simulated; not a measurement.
{"formula": "CdP2", "space_group": "P4_32_12", "property": "self-trapping of a carrier as a small polaron", "of": {"carrier": "hole"}, "method": {"name": "r²SCAN supercell at one k-point, searched from several distortions in PBEsol, with the carrier's self-interaction avoided by taking its energy from an orbital of the distorted, neutral cell and its forces from a run with a twentieth of it, and corrected for the cell's size", "program": "VASP 6.6.1, with our DFT code for the permittivities, and pydefect 0.10.1 for the correction", "known_error": "In 34 cases in oxides and halides, of which only three were free holes, it agreed with measurement on whether a carrier traps itself."}, "notes": ["A starting distortion around a single atom was calculated for P and Cd. The valence-band top is mixed with Cd's 4d levels, which r²SCAN puts too high. That favours a free hole, so a hole that would trap itself may have been missed.", "The remaining notes are on the crystal's structure and ground state.", "The gap in r²SCAN is typically 20 to 30% too narrow, by our tests."], "structure": {"cell": {"a": 5.317, "c": 19.838}, "sites": [["Cd", "8b", 0.1264, 0.3477, 0.2016], ["P", "8b", 0.0202, 0.0231, 0.626], ["P", "8b", 0.1925, 0.7147, 0.4348]], "relaxed_in": "r²SCAN", "starting_structure": "a calculated one from the Materials Project"}, "values": {"trapping_energy_eV": 0.0}, "ground_state": {"method": "r²SCAN", "program": "our DFT code", "energy_above_hull_meV_per_atom": 0, "magnetic_order": "none"}, "notes_on_the_results": {"notes": ["The supercell has 96 atoms, and its images lie 10.6 Å apart. In that cell, at one mean-value k-point, away from Γ, VASP relaxed seven starting distortions with PBEsol, and then with r²SCAN the lowest that stayed localised and the likeliest that didn't. In r²SCAN, at that k-point, the undistorted cell's highest filled orbital is 74% on P and 26% on Cd, counting only what lies within spheres about the atoms.", "No self-trapped hole was found. Held on and around one P (one with 2 Cd and 2 P neighbours), it costs 0.17 eV more than a free hole at the valence-band top, and is on the verge of spreading out. So the trapping energy is given as 0. A large polaron, wider than the cell, isn't ruled out."]}, "run_times": {"this_property": ["Our DFT code, r²SCAN single point (24 atoms, 18 k-points): 18 s on 4 vCPUs (AMD EPYC).", "Our DFT code, r²SCAN DFPT Γ-point phonons, permittivity and Born charges with their ground state (24 atoms, 32 k-points, further k-points of its own for the field's response): 2.2 min on 16 vCPUs (AMD EPYC).", "pydefect, finite-size charge corrections, 3 runs: 3 to 8 s each on 4 vCPUs (AMD EPYC), summing to 17 s."]}}